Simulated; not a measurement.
{"formula": "Ca2NiCoN2", "space_group": "Pmmm", "property": "altermagnetism and spin splitting", "method": {"name": "r²SCAN", "program": "dft", "known_error": "Its classing of a given order agreed with a second analysis for all 137 antiferromagnets in our tests, so it is as sure as the calculated order and structure."}, "notes": ["These values belong to the calculated collinear order, which may well not be the real one, and another order would have others.", "The remaining notes are on the crystal's structure and ground state.", "r²SCAN can choose the wrong magnetic order, or give one to a crystal that really has none."], "caution": "The crystal's structure or ground state is in some doubt; see the notes after the results.", "structure": {"cell": {"a": 3.55, "b": 3.547, "c": 7.036}, "sites": [["Ca", "2q", 0, 0, 0.2486], ["Ni", "1f", 0.5, 0.5, 0], ["Co", "1h", 0.5, 0.5, 0.5], ["N", "1b", 0.5, 0, 0], ["N", "1g", 0, 0.5, 0.5]], "relaxed_in": "r²SCAN", "starting_structure": "a calculated one from the Open Quantum Materials Database"}, "values": {"is_altermagnet": false, "largest_spin_moment_within_a_sphere_μB": 1.38}, "ground_state": {"method": "r²SCAN", "program": "dft", "energy_above_hull_meV_per_atom": 0, "magnetic_order": "antiferromagnetic"}, "notes_on_the_results": {"notes": ["In the calculated order, spins are opposed in all of the Co–Ni pairs at 3.52 Å and in 3/4 of the Co–Co pairs at 3.55 Å. The real crystal's pattern can be another.", "It isn't an altermagnet, since a translation takes one spin's atoms to the other's, which makes the two spins' bands the same at every k-point. None of the orders that were searched is one.", "The remaining notes are on the crystal's structure and ground state.", "In its magnetic order, a distortion shifts atoms by up to 0.01 Å, which is averaged out in the structure that is given.", "Calculated moments can open a gap as narrow as this crystal's in one that is really a metal, as r²SCAN's do in TaSe₂, though a real gap may also be wider."]}}